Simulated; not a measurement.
{"formula": "Cu3Ag2Au3", "space_group": "Immm", "property": "plasma frequency and Fermi velocity", "method": {"name": "r²SCAN", "program": "The DFT code and BoltzTraP2 26.3.1", "known_error": "In our tests on 28 metals, its plasma frequencies missed the measured ones by 13% in the median and were mostly too high, most of all in the magnets Fe and FeSn, at 1.7 and 2.6 times the measured."}, "notes": ["BoltzTraP2 interpolated the bands from 1972 irreducible k-points. The sums over the Fermi surface are at 300 K, without spin–orbit coupling. The plasma frequency is Drude's, unscreened. All electrons are taken to have one mean free path λ, which isn't calculated. Correlations that make electrons heavier are left out."], "structure": {"cell": {"a": 3.585, "b": 4.104, "c": 16.575}, "sites": [["Cu", "2a", 0, 0, 0], ["Cu", "4j", 0.5, 0, 0.3799], ["Ag", "4i", 0, 0, 0.2562], ["Au", "2c", 0.5, 0.5, 0], ["Au", "4j", 0.5, 0, 0.1205]], "relaxed_in": "r²SCAN", "starting_structure": "a calculated one from the Alexandria database"}, "values": {"plasma_frequency_eV": 7.65, "rms_fermi_velocity_1e5_m_per_s": 11.3, "resistivity_times_mean_free_path_1e-16_ohm_m2": 9.93, "lowest_plasma_frequency_eV": 7.53, "highest_plasma_frequency_eV": 7.82, "resistivity_times_mean_free_path_along_best_axis_1e-16_ohm_m2": 9.54, "resistivity_times_mean_free_path_along_worst_axis_1e-16_ohm_m2": 10.4}, "ground_state": {"method": "r²SCAN", "program": "dft", "energy_above_hull_meV_per_atom": 43, "magnetic_order": "none"}, "notes_on_the_results": {"notes": ["The plasma frequency is 7.82 eV along b, 7.59 along c and 7.53 along a, with a root mean square of 7.65. On their own k-mesh, these sums have 0.27 states per eV and atom at the Fermi level.", "The resistivity times λ is 9.54 × 10⁻¹⁶ Ω m² along b, 9.89 along c and 10.4 along a, with a harmonic mean of 9.93."]}, "run_times": {"this_property": ["r²SCAN single point with band energies (8 atoms, 384 k-points, bands at 120 k-points): 14 s on 4 vCPUs (AMD EPYC).", "r²SCAN single point with band energies, 7 runs (8 atoms, 384 k-points): from 15 s (bands at 278 k-points) to 39 s (bands at 777 k-points) on 16 vCPUs (Intel Xeon), summing to 2.5 min.", "BoltzTraP2, band interpolation and Boltzmann transport, 4 runs (8 atoms, 6 bands): from 13 s (120 irreducible k-points) to 30 s (1,972 irreducible k-points) on 4 vCPUs (Intel Xeon), summing to 72 s.", "Together these used 47 vCPU-minutes."]}}